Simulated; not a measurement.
{"formula": "Zn4Al3", "space_group": "C2/m", "property": "plasma frequency and Fermi velocity", "method": {"name": "r²SCAN", "program": "The DFT code and BoltzTraP2 26.3.1", "known_error": "In our tests on 28 metals, its plasma frequencies missed the measured ones by 13% in the median and were mostly too high, most of all in the magnets Fe and FeSn, at 1.7 and 2.6 times the measured."}, "notes": ["BoltzTraP2 interpolated the bands from 4129 irreducible k-points. The sums over the Fermi surface are at 300 K, without spin–orbit coupling. The plasma frequency is Drude's, unscreened. All electrons are taken to have one mean free path λ, which isn't calculated. Correlations that make electrons heavier are left out."], "caution": "The crystal's structure or ground state is in some doubt; see the notes after the results.", "values": {"plasma_frequency_eV": 8.06, "rms_fermi_velocity_1e5_m_per_s": 11.5, "resistivity_times_mean_free_path_1e-16_ohm_m2": 9.33, "lowest_plasma_frequency_eV": 7.41, "highest_plasma_frequency_eV": 8.59, "resistivity_times_mean_free_path_along_best_axis_1e-16_ohm_m2": 8.67, "resistivity_times_mean_free_path_along_worst_axis_1e-16_ohm_m2": 10.3}, "structure": {"cell": {"a": 13.286, "b": 2.872, "c": 6.285, "beta": 112.47}, "sites": [["Zn", "4i", 0.0901, 0, 0.7023], ["Zn", "4i", 0.3861, 0, 0.6223], ["Al", "2a", 0, 0, 0], ["Al", "4i", 0.2243, 0, 0.1663]], "relaxed_in": "r²SCAN", "starting_structure": "a calculated one from the Alexandria database"}, "ground_state": {"method": "r²SCAN", "program": "dft", "energy_above_hull_meV_per_atom": 82, "magnetic_order": "none"}, "notes_on_the_results": {"notes": ["The plasma frequency is 8.59 eV at 11° from the normal to the bc plane, 8.13 along b and 7.41 at 11° from c, with a root mean square of 8.06. On their own k-mesh, these sums have 0.30 states per eV and atom at the Fermi level.", "The resistivity times λ is 8.67 × 10⁻¹⁶ Ω m² at 12° from the normal to the bc plane, 9.18 along b and 10.3 at 12° from c, with a harmonic mean of 9.33.", "The remaining notes are on the crystal's structure and ground state.", "Another structure of this formula, one from Alexandria in space group P-1, lies 36 meV per atom below the crystal."]}, "run_times": {"this_property": ["r²SCAN single point with band energies, 11 runs (7 atoms, 450 k-points): from 7 s (bands at 676 k-points) to 16 s (bands at 557 k-points) on 16 vCPUs, summing to 1.9 min.", "BoltzTraP2, band interpolation and Boltzmann transport, 3 runs (7 atoms, 5 bands): from 10 s (176 irreducible k-points) to 19 s (1,352 irreducible k-points) on 4 vCPUs (AMD EPYC), summing to 45 s.", "BoltzTraP2, band interpolation and Boltzmann transport (7 atoms, 5 bands, 4,129 irreducible k-points): 51 s on 32 vCPUs (AMD EPYC).", "Together these used 60 vCPU-minutes."]}}